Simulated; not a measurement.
{"formula": "Rb2KAs2Cl9", "space_group": "P321", "property": "band gap", "method": {"name": "HSE06, without phonons or spin–orbit coupling, but for the values that name the coupling", "program": "dft", "known_error": "In our tests on 150 semiconductors to which it gave 1 to 4 eV, HSE06 missed the measured gap by 0.3 eV on average, and was up to about 1 eV too narrow in ionic ones."}, "structure": {"cell": {"a": 7.115, "c": 8.755}, "sites": [["Rb", "2d", "1/3", "2/3", 0.323], ["K", "1a", 0, 0, 0], ["As", "2d", "1/3", "2/3", 0.8094], ["Cl", "3e", 0.4675, 0, 0], ["Cl", "6g", 0.1619, 0.8147, 0.6657]], "relaxed_in": "r²SCAN+rVV10", "starting_structure": "a calculated one, made by putting other elements into a structure from the Materials Project or the Crystallography Open Database and relaxing it with the learned potential PET-OMat"}, "values": {"band_gap_eV": 3.12, "gap_type": "direct", "valence_top_at": "Γ", "conduction_bottom_at": "Γ", "least_direct_gap_eV": 3.12, "band_gap_with_spin_orbit_eV": 3.09}, "ground_state": {"method": "r²SCAN+rVV10", "program": "dft", "energy_above_hull_meV_per_atom": 1, "band_gap_eV": 2.57, "magnetic_order": "none"}, "notes_on_the_results": {"notes": ["The gap with spin–orbit coupling is HSE06's, less the 0.03 eV that the coupling takes from the gap in r²SCAN on this structure."]}, "run_times": {"this_property": ["HSE06 single point with band energies (14 atoms, 36 k-points, bands at 3 k-points): 44 s on 16 vCPUs (AMD EPYC).", "r²SCAN single point, 2 runs (14 atoms): 11 s (36 k-points) and 20 s (135 k-points) on 4 vCPUs.", "r²SCAN single point with band energies, 3 runs (14 atoms, 36 k-points): from 14 s (bands at 11 k-points) to 18 s (bands at 14 k-points) on 4 vCPUs, summing to 48 s.", "r²SCAN+SOC single point with band energies (14 atoms, 36 k-points, with a search for the band edges over many further k-points): 37 s on 16 vCPUs (AMD EPYC).", "Together these used 27 vCPU-minutes.", "Of these, the runs added for a study of the band edges with spin–orbit coupling (methods run: r²SCAN, r²SCAN+SOC) used 15 vCPU-minutes.", "A calculation may also rest on runs that weren't added for it."]}}